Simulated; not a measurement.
{"formula": "BaCu6Ge2", "space_group": "P4/mmm", "property": "plasma frequency and Fermi velocity", "method": {"name": "r²SCAN", "program": "The DFT code and BoltzTraP2 26.3.1", "known_error": "In our tests on 28 metals, its plasma frequencies missed the measured ones by 13% in the median and were mostly too high, most of all in the magnets Fe and FeSn, at 1.7 and 2.6 times the measured."}, "notes": ["BoltzTraP2 interpolated the bands from 135 irreducible k-points. The sums over the Fermi surface are at 300 K, without spin–orbit coupling. The plasma frequency is Drude's, unscreened. All electrons are taken to have one mean free path λ, which isn't calculated. Correlations that make electrons heavier are left out."], "values": {"plasma_frequency_eV": 4.99, "rms_fermi_velocity_1e5_m_per_s": 6.56, "resistivity_times_mean_free_path_1e-16_ohm_m2": 13.7, "lowest_plasma_frequency_eV": 3.12, "highest_plasma_frequency_eV": 5.7, "resistivity_times_mean_free_path_along_best_axis_1e-16_ohm_m2": 10.6, "resistivity_times_mean_free_path_along_worst_axis_1e-16_ohm_m2": 32.0}, "structure": {"cell": {"a": 4.147, "c": 8.926}, "sites": [["Ba", "1a", 0, 0, 0], ["Cu", "1b", 0, 0, 0.5], ["Cu", "1d", 0.5, 0.5, 0.5], ["Cu", "4i", 0, 0.5, 0.3454], ["Ge", "2h", 0.5, 0.5, 0.2086]], "relaxed_in": "r²SCAN", "starting_structure": "a calculated one from the Alexandria database"}, "ground_state": {"method": "r²SCAN", "program": "dft", "energy_above_hull_meV_per_atom": 68, "magnetic_order": "none"}, "notes_on_the_results": {"notes": ["The plasma frequency is 5.70 eV in the ab plane and 3.12 along c, with a root mean square of 4.99. On their own k-mesh, these sums have 0.38 states per eV and atom at the Fermi level.", "The resistivity times λ is 10.6 × 10⁻¹⁶ Ω m² in the ab plane and 32.0 along c, with a harmonic mean of 13.7."]}, "run_times": {"this_property": ["r²SCAN single point with band energies, 2 runs (9 atoms, 294 k-points): 22 s (bands at 60 k-points) and 32 s (bands at 135 k-points) on 4 vCPUs (AMD EPYC).", "r²SCAN single point with band energies (9 atoms, 294 k-points, bands at 320 k-points): 26 s on 16 vCPUs (AMD EPYC).", "BoltzTraP2, band interpolation and Boltzmann transport, 2 runs (9 atoms, 7 bands): 9 s (60 irreducible k-points) and 11 s (135 irreducible k-points) on 4 vCPUs (AMD EPYC).", "Together these used 12 vCPU-minutes."]}}